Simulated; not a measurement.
{"formula": "BaPdSn", "space_group": "P2_1/c", "property": "surface energy and work function", "of": {"face": "(0 1 0)", "termination": "Pd, with BaSn at 0.23 Å beneath it as cut"}, "method": {"name": "r²SCAN on a slab", "program": "dft", "known_error": "In our r²SCAN tests, work functions were 0.2 eV too low on average and up to 0.7 (37 faces of 16 crystals), and five elements' mean surface energies within 21% of measurement; compounds' are untested."}, "notes": ["The surface stress is rough: in our test on one face of a metal, it went from 0.8 to 1.9 N/m with the mesh and the thickness.", "The cut breaks 12.1 Ba–Sn (3.63 to 3.82 Å), 8.1 Ba–Pd (3.53 to 3.67 Å), 4.0 Pd–Sn (2.68 Å), 2.0 Ba–Ba (3.92 Å) and 2.0 Pd–Pd (2.91 Å) bonds per nm², for the two new faces together.", "The slab is bare and stoichiometric. A learned potential (PET-OMat) chose its cut and starting positions, from which r²SCAN relaxed it. A reconstruction may have been missed, and no other thickness was tried.", "The values leave out spin–orbit coupling."], "structure": {"cell": {"a": 6.839, "b": 7.072, "c": 8.575, "beta": 122.19}, "sites": [["Ba", "4e", 0.2127, 0.1401, 0.4138], ["Pd", "4e", 0.3807, 0.6024, 0.3263], ["Sn", "4e", 0.2607, 0.6293, 0.5753]], "relaxed_in": "r²SCAN", "starting_structure": "a calculated one from the Open Quantum Materials Database", "slab": {"atoms": 24, "thickness_A": 14.1, "surface_cell": {"a": 6.84, "b": 7.6, "gamma": 107.4}}}, "values": {"surface_energy_J_per_m2": 0.77, "work_function_eV": 3.17, "tensile_surface_stress_averaged_over_directions_N_per_m": 0.3, "outer_atoms_move_out_from_slab_middle_A": {"Pd": -0.28}}, "ground_state": {"method": "r²SCAN", "program": "dft", "energy_above_hull_meV_per_atom": 0, "magnetic_order": "none"}, "notes_on_the_results": {"notes": ["Another cut of this face gives 0.88 J/m²."]}, "run_times": {"this_property": ["The learned potential PET-OMat, first guess at the structure, which DFT may not use (12 atoms): 7 s on 4 vCPUs (AMD EPYC).", "The learned potential PET-OMat, screening and relaxations of candidate slabs, 3 runs (at most 112 atoms): from 47 s (1 face) to 5.2 min (15 faces) on 16 vCPUs (AMD EPYC), summing to 6.9 min.", "r²SCAN relaxation in a fixed cell, 5 runs (24 atoms, cell with vacuum): from 44 s (30 k-points, 5 steps) to 66 s (30 k-points, 6 steps) on 16 vCPUs, summing to 4.8 min.", "r²SCAN single point, 8 runs: from 18 s (12 atoms, 576 k-points) to 5.0 min (24 atoms, 64 k-points, cell with vacuum) on 16 vCPUs, summing to 10 min.", "Together these used 5.9 vCPU-hours.", "These runs were for 5 cuts of its faces together."]}}